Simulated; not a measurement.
{"formula": "SrBi2HfO6", "space_group": "R3", "property": "refractive index and optical absorption", "method": {"name": "r²SCAN by independent particles, moved to HSE06's gap, without excitons, local fields, phonons or spin–orbit coupling", "program": "dft", "known_error": "In our tests on 54 crystals with direct gaps over 1.2 eV, it missed the refractive index measured below the gap by 3% on average, while Abbe numbers were about a quarter too high, and absorption near the edge was often only half the measured."}, "notes": ["The onsets share the error of HSE06's gap. In our tests on 56 compounds of Tl, Pb or Bi, HSE06 without spin–orbit coupling missed the measured gap by 0.5 eV on average, and was usually too wide.", "Coordinates of k are in the reciprocal axes of the conventional cell.", "The remaining notes are on the crystal's structure and ground state.", "With spin–orbit coupling a gap in r²SCAN is usually too narrow, so it needn't be nearer the real one than the gap without."], "caution": "Some of these results are doubtful; see the notes after them.", "values": {"refractive_index_at_long_wavelengths": 2.21, "electronic_permittivity": 4.89, "refractive_index_at_589_nm": 2.29, "refractive_index_at_589_nm_by_polarisation": {"across c": 2.31, "along c": 2.25}, "birefringence_at_long_wavelengths": 0.046, "birefringence_at_589_nm": 0.056, "abbe_number": 20, "onset_of_direct_absorption_at_1_per_μm_eV": 4.25, "onset_above_band_gap_eV": 0.07, "onset_of_direct_absorption_at_10_per_μm_eV": 4.3, "direct_absorption_at_589_nm_per_μm": 0, "efficiency_of_an_ideal_solar_cell_0.5_μm_thick_by_direct_absorption_percent": 0.0}, "structure": {"cell": {"a": 6.014, "c": 15.065}, "sites": [["Sr", "3a", 0, 0, 0], ["Bi", "3a", 0, 0, 0.2216], ["Bi", "3a", 0, 0, 0.7212], ["Hf", "3a", 0, 0, 0.5128], ["O", "9b", 0.0681, 0.3282, 0.1224], ["O", "9b", 0.0783, 0.6708, 0.2823]], "relaxed_in": "r²SCAN", "starting_structure": "a calculated one from the Alexandria database"}, "ground_state": {"method": "r²SCAN", "program": "dft", "energy_above_hull_meV_per_atom": 103, "magnetic_order": "none"}, "notes_on_the_results": {"notes": ["Every transition is moved up by 0.68 eV, which makes the least direct gap 4.25 eV, as in HSE06. The band gap in HSE06 is 4.17 eV, and without phonons nothing is absorbed between the two.", "The transition across r²SCAN's least direct gap, at a point near k = (0.14, 0.38, 1.05), is allowed: its Kane energy 2|p|²/m is 1.25 eV, as a mean over polarisations (1.8 across c and 0.10 along c).", "The polarisations' onsets lie close together: their spread, from where one reaches 1 per μm to where all do, is 0.03 eV.", "Up to 11 eV, the mean ε₂, smoothed by 0.1 eV, has peaks of 4.8 at 5.3 eV and 8.7 at 6.4 eV.", "Spin–orbit coupling, which is left out, narrows the least direct gap by 0.73 eV, and may move the onsets by as much.", "The remaining notes are on the crystal's structure and ground state.", "Without spin–orbit coupling, a wide gap in r²SCAN of an oxide of Bi is typically within about 10% of the measured edge of absorption."]}, "run_times": {"this_property": ["HSE06 single point with band energies (10 atoms, 3×3×3 k-mesh, bands at 6 k-points): 14 s on 16 vCPUs (AMD EPYC).", "r²SCAN single point with independent-particle optics (10 atoms, 5×5×5 k-mesh, 94 bands, k·p interpolation between the k-points): 41 s on 4 vCPUs (AMD EPYC).", "r²SCAN single point with independent-particle optics (10 atoms, 5×5×5 k-mesh, 1 k-point for the optics, 29 empty bands): 18 s on 4 vCPUs (AMD EPYC).", "Together these used 7.7 vCPU-minutes."]}}